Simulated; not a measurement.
{"formula": "Y2CdS4", "space_group": "Fd-3m", "property": "infrared spectrum", "method": {"name": "r²SCAN+rVV10, from the harmonic vibrations at Γ and the Born charges, with the response to a field in r²SCAN", "program": "dft", "known_error": "In our tests of r²SCAN on 200 measured infrared and Raman lines of 41 crystals, half of the frequencies were within 1.6% and nine in ten within 7%, soft ones worst, but no intensity was compared with a measurement."}, "notes": ["By symmetry, the optical modes are A1g + Eg + 3T2g, seen in Raman spectra alone; 4T1u, seen in infrared spectra alone; and 2A2u + 2Eu + T1g + 2T2u, seen in neither.", "Only a few kinds of bond are examined in naming a mode's motion, so it may also stretch others.", "The lines are at their harmonic, transverse frequencies. Stability away from Γ wasn't calculated. Intensities are areas, averaged over directions and for a mole of the formula as it's written. A relative one has the largest as 100, and is null where symmetry forbids the line. Only the main shares of the kinetic energy are given.", "The remaining notes are on the crystal's structure and ground state.", "The gap in r²SCAN+rVV10 is typically 20 to 30% too narrow, by our tests."], "caution": "The crystal's structure or ground state is in some doubt; see the notes after the results.", "structure": {"origin_choice": 2, "cell": {"a": 11.206}, "sites": [["Y", "16c", 0, 0, 0], ["Cd", "8b", 0.375, 0.375, 0.375], ["S", "32e", 0.2434, 0.2434, 0.2434]], "relaxed_in": "r²SCAN+rVV10", "starting_structure": "a calculated one from the Materials Project"}, "values": {"infrared_active_lines": 4, "strongest_line_cm-1": 208, "its_intensity_km_per_mol": 2040, "total_intensity_km_per_mol": 3350, "highest_polar_longitudinal_frequency_cm-1": 345, "lines": [{"frequency_cm-1": 58, "symmetry": "T2u", "relative_intensity": null, "raman_active": false, "kinetic_energy": "Y 74%, S 26%"}, {"frequency_cm-1": 82, "symmetry": "T1u", "relative_intensity": 3, "raman_active": false, "kinetic_energy": "Cd 51%, Y 30%, S 19%"}, {"frequency_cm-1": 94, "symmetry": "T2g", "relative_intensity": null, "raman_active": true, "kinetic_energy": "Cd 95%"}, {"frequency_cm-1": 115, "symmetry": "Eu", "relative_intensity": null, "raman_active": false, "kinetic_energy": "Y 86%"}, {"frequency_cm-1": 187, "symmetry": "T1u", "relative_intensity": 14, "raman_active": false, "kinetic_energy": "Y 65%, Cd 20%"}, {"frequency_cm-1": 203, "symmetry": "T1g", "relative_intensity": null, "raman_active": false, "kinetic_energy": "S 100%", "motion": "stretches Y–S"}, {"frequency_cm-1": 207, "symmetry": "Eg", "relative_intensity": null, "raman_active": true, "kinetic_energy": "S 100%", "motion": "stretches Y–S"}, {"frequency_cm-1": 208, "symmetry": "T1u", "relative_intensity": 100, "raman_active": false, "kinetic_energy": "S 61%, Y 38%", "motion": "stretches Y–S"}, {"frequency_cm-1": 217, "symmetry": "T2u", "relative_intensity": null, "raman_active": false, "kinetic_energy": "S 74%, Y 26%", "motion": "stretches Y–S"}, {"frequency_cm-1": 226, "symmetry": "A2u", "relative_intensity": null, "raman_active": false, "kinetic_energy": "Y 86%"}, {"frequency_cm-1": 244, "symmetry": "Eu", "relative_intensity": null, "raman_active": false, "kinetic_energy": "S 86%", "motion": "stretches Y–S"}, {"frequency_cm-1": 247, "symmetry": "T2g", "relative_intensity": null, "raman_active": true, "kinetic_energy": "S 98%"}, {"frequency_cm-1": 288, "symmetry": "T1u", "relative_intensity": 47, "raman_active": false, "kinetic_energy": "S 75%, Y 24%", "motion": "stretches Y–S and Cd–S"}, {"frequency_cm-1": 293, "symmetry": "T2g", "relative_intensity": null, "raman_active": true, "kinetic_energy": "S 97%"}, {"frequency_cm-1": 330, "symmetry": "A2u", "relative_intensity": null, "raman_active": false, "kinetic_energy": "S 86%", "motion": "stretches Y–S and Cd–S"}, {"frequency_cm-1": 341, "symmetry": "A1g", "relative_intensity": null, "raman_active": true, "kinetic_energy": "S 100%", "motion": "stretches Cd–S and Y–S"}]}, "ground_state": {"method": "r²SCAN+rVV10", "program": "dft", "energy_above_hull_meV_per_atom": 6, "magnetic_order": "none"}, "notes_on_the_results": {"notes": ["The Born charges, as means over directions and each element's atoms, are 3.66 for Y, 2.59 for Cd and −2.48 for S. A flat surface's strongest phonon polariton, at which the permittivity is −1, lies at 334 cm⁻¹, and most of its motion is that of lines of higher frequency than the one at 208 cm⁻¹.", "The remaining notes are on the crystal's structure and ground state.", "Learned potentials relaxed some other structures of this formula and put them higher, and DFT didn't calculate them, so one may still be lower."]}, "run_times": {"this_property": ["r²SCAN+rVV10 finite-difference Γ-point phonons with their ground state (14 atoms, 4×4×4 k-mesh): 47 s on 16 vCPUs (Intel Xeon).", "r²SCAN DFPT permittivity and Born charges with their ground state (14 atoms, 4×4×4 k-mesh, further k-points of its own for the field's response): 19 s on 16 vCPUs (AMD EPYC).", "Together these used 18 vCPU-minutes."]}}